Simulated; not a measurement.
{"material": "amorphous Nb₄₄Si₃₄Ti₂₂ oxide", "family": "optical oxide films and glasses", "design": {"base": "Nb", "second": "Ti", "second_percent": 22, "third": "Si", "third_percent": 34, "fourth": null, "fourth_percent": 0}, "nominal_atomic_percent": {"Nb": 13.66, "O": 68.94, "Si": 10.56, "Ti": 6.83}, "method": "One cell of this glass, which learned potentials quenched from the melt and DFT then relaxed. One cell's values scatter about the glass's. Springs kept the hot anions from pairing. So fast a quench leaves more disorder than a real glass has, and the composition may really crystallise or unmix. VASP then calculated the cells in r²SCAN+rVV10 at one k-point, without spin. A cell counts as relaxed if no force is over 0.15 eV/Å. A learned potential proposes how the ions follow a strain or a field, and directions in which it slides are pinned. That can leave one cell's modulus a fifth too high. The moduli are Voigt's averages, an upper bound. Neighbours are counted within 1.32 times the cation's usual distance to its three nearest anions, and their means are over the cations. The mean bond length averages each kind of bond's median. The formation energy is from the elements' crystals and molecules, whose runs had their own cutoff and k-meshes, with no correction. The electrons' responses are plain r²SCAN's. The spectrum is of independent electrons on a finer mesh, with the empty bands raised by HSE06's shift. Tauc's line is fitted where α is 30,000 to 200,000 per cm, and no gap is given where it ends well below the cells' lowest transitions. The index is at 633 nm, from ε∞ in a finite field, with that spectrum's dispersion.", "check_against_measurements": {"summary": "Against measurements on dense films and bulk glasses of oxides and oxynitrides, this method's mean error, and its root-mean-square error in a change, were: density 1% low and 5% (45 cases); Young's modulus 18% low and 21% (29 cases); index 1% high and 3% (34 cases); dielectric constant κ 3% low and 37% (76 cases); Tauc gap 13% low and 23% (31 cases, and 1 with no value). Over amorphous materials of all sorts, they were 1% high and 2% for 50 bond lengths, and 1% high and 13% for 53 coordination numbers. No formation energy or thermal conductivity was compared.", "properties": {"density": {"bar": "met", "least_change_taken_as_resolved": "12%"}, "Young's modulus": {"bar": "missed, with an error in a change of 21% (23% among films), against a bar of 11% and 64% for predicting no change", "least_change_taken_as_resolved": "26%"}, "refractive index": {"bar": "missed, with an error in a change of 4.1% among films, against a bar of 3.5% and 19% for predicting no change", "least_change_taken_as_resolved": "7%"}, "dielectric constant κ": {"bar": "missed, with an error in a change of 37% (45% among films), against a bar of 15% and 90% for predicting no change", "least_change_taken_as_resolved": "57%"}, "Tauc gap": {"bar": "missed, with an error in a change of 23%, against a bar of 9% and 39% for predicting no change", "least_change_taken_as_resolved": "26%"}, "mean bond length": {"bar": "missed, with an error in a change of 2.7% among films, against a bar of 2% and 22% for predicting no change", "least_change_taken_as_resolved": "4%"}, "mean coordination number": {"bar": "missed, with an error in a change of 13% (15% among films), against a bar of 10% and 69% for predicting no change", "least_change_taken_as_resolved": "17%"}}}, "atoms_in_the_cell": {"Nb": 14, "O": 71, "Si": 11, "Ti": 7}, "density_g_per_cm3": 3.478, "youngs_modulus_gpa": 68.765, "mean_coordination": 4.812, "mean_bond_length_angstrom": 1.828, "formation_energy_ev_per_atom": -2.96, "static_dielectric_constant": 12.242, "refractive_index": 1.946, "tauc_gap_ev": 4.463, "bulk_modulus_gpa": 43.435, "shear_modulus_gpa": 27.814, "electronic_dielectric_constant": 3.624, "hse06_gap_between_levels_at_gamma_ev": 4.266, "failures": [], "structure_from_the_learned_potential": {"cubic_cell_side_angstrom": 11.383, "positions_angstrom": {"Nb": [[2.986, 7.692, 10.566], [0.338, 8.899, 3.96], [4.501, 10.609, 0.762], [6.633, 8.686, 7.91], [0.504, 5.032, 8.168], [10.976, 0.669, 10.587], [7.636, 5.055, 1.397], [4.969, 1.606, 9.252], [0.33, 5.392, 2.997], [7.342, 8.432, 0.157], [3.533, 10.251, 6.957], [10.917, 8.788, 10.387], [8.712, 1.611, 1.804], [6.825, 0.33, 6.925]], "O": [[2.581, 7.234, 0.849], [4.974, 11.212, 2.814], [11.229, 4.977, 1.226], [4.521, 5.788, 2.034], [3.827, 10.244, 5.113], [6.302, 9.824, 0.79], [2.027, 0.217, 6.479], [0.053, 3.835, 3.982], [4.08, 4.531, 7.62], [5.258, 7.959, 6.697], [7.796, 10.022, 7.358], [1.727, 5.245, 6.609], [4.73, 0.666, 11.04], [6.541, 0.031, 5.065], [11.056, 9.452, 2.226], [9.429, 3.063, 5.449], [6.52, 8.586, 9.744], [3.198, 2.458, 9.277], [3.515, 3.983, 5.001], [11.005, 7.027, 3.61], [3.894, 9.343, 10.839], [9.069, 8.832, 10.641], [7.939, 6.028, 2.916], [10.004, 1.725, 3.205], [10.858, 9.351, 8.564], [2.596, 1.598, 4.158], [10.891, 5.122, 9.861], [0.159, 8.87, 5.832], [11.239, 6.763, 7.668], [3.734, 4.239, 11.366], [3.757, 3.277, 2.449], [5.519, 3.261, 9.604], [0.646, 1.368, 9.233], [8.225, 4.656, 7.244], [7.68, 7.158, 7.598], [9.347, 0.25, 9.831], [8.859, 6.591, 5.376], [6.848, 0.706, 9.181], [8.244, 1.418, 6.92], [7.167, 1.301, 2.813], [8.498, 8.443, 1.868], [10.912, 3.57, 7.604], [7.858, 1.652, 0.063], [6.687, 6.818, 0.574], [2.062, 5.734, 3.073], [8.916, 5.585, 0.076], [2.061, 8.386, 3.54], [2.232, 2.761, 6.889], [4.244, 6.949, 4.458], [1.991, 4.761, 9.256], [9.389, 9.253, 4.008], [6.072, 4.005, 1.211], [5.335, 10.251, 7.616], [1.344, 8.028, 9.623], [10.561, 1.765, 0.54], [0.159, 1.479, 5.241], [5.153, 2.051, 4.289], [8.749, 2.661, 9.111], [4.222, 8.784, 2.403], [4.052, 6.418, 9.774], [3.33, 0.102, 8.526], [10.997, 7.221, 0.066], [2.841, 10.835, 1.653], [0.256, 10.347, 11.147], [6.713, 8.025, 4.46], [2.473, 8.828, 7.372], [5.328, 1.476, 7.335], [9.029, 11.038, 1.722], [8.645, 3.567, 1.88], [1.347, 10.725, 4.079], [6.367, 5.801, 5.737]], "Si": [[5.946, 0.759, 3.734], [7.811, 5.981, 6.472], [9.451, 9.666, 2.398], [3.736, 2.756, 3.979], [8.139, 1.401, 9.878], [5.568, 7.16, 5.311], [2.96, 4.189, 6.514], [1.53, 0.7, 4.979], [10.559, 2.526, 4.482], [10.522, 5.667, 11.299], [4.469, 4.293, 1.389]], "Ti": [[2.116, 1.475, 8.134], [3.511, 7.049, 2.767], [9.132, 3.117, 7.301], [0.613, 8.371, 7.544], [3.807, 4.494, 9.5], [3.262, 10.056, 3.298], [8.358, 7.568, 3.933]]}}, "structure_relaxed_by_dft": {"cubic_cell_side_angstrom": 11.372, "positions_angstrom": {"Nb": [[2.978, 7.67, 10.544], [0.325, 8.868, 3.932], [4.505, 10.591, 0.758], [6.611, 8.691, 7.924], [0.513, 5.03, 8.153], [11.006, 0.683, 10.61], [7.612, 5.055, 1.408], [4.982, 1.591, 9.221], [0.346, 5.351, 2.983], [7.329, 8.425, 0.16], [3.547, 10.232, 6.943], [10.897, 8.779, 10.376], [8.694, 1.628, 1.815], [6.865, 0.327, 6.919]], "O": [[2.594, 7.207, 0.845], [4.971, 11.195, 2.809], [11.243, 4.955, 1.209], [4.526, 5.759, 2.044], [3.821, 10.216, 5.104], [6.301, 9.829, 0.806], [2.029, 0.192, 6.475], [0.078, 3.796, 3.974], [4.091, 4.534, 7.591], [5.211, 7.985, 6.711], [7.802, 10.009, 7.37], [1.723, 5.246, 6.587], [4.739, 0.655, 11.014], [6.54, 0.017, 5.063], [11.025, 9.444, 2.217], [9.421, 3.095, 5.439], [6.476, 8.567, 9.759], [3.22, 2.473, 9.25], [3.509, 3.993, 4.966], [11.025, 6.998, 3.589], [3.872, 9.326, 10.831], [9.041, 8.83, 10.638], [7.871, 6.043, 2.927], [9.982, 1.693, 3.227], [10.848, 9.349, 8.558], [2.575, 1.597, 4.156], [10.885, 5.133, 9.841], [0.167, 8.86, 5.809], [11.229, 6.764, 7.654], [3.718, 4.236, 11.34], [3.762, 3.24, 2.425], [5.528, 3.257, 9.579], [0.672, 1.394, 9.245], [8.221, 4.669, 7.245], [7.656, 7.175, 7.583], [9.384, 0.28, 9.833], [8.834, 6.591, 5.36], [6.87, 0.7, 9.171], [8.288, 1.416, 6.909], [7.146, 1.329, 2.823], [8.476, 8.421, 1.886], [10.93, 3.539, 7.597], [7.851, 1.666, 0.068], [6.678, 6.803, 0.572], [2.076, 5.701, 3.05], [8.907, 5.55, 0.095], [2.057, 8.365, 3.499], [2.256, 2.756, 6.858], [4.214, 6.961, 4.457], [2.003, 4.768, 9.225], [9.371, 9.247, 4.016], [6.065, 3.981, 1.177], [5.345, 10.268, 7.634], [1.319, 7.986, 9.636], [10.534, 1.765, 0.57], [0.149, 1.46, 5.263], [5.128, 2.031, 4.306], [8.742, 2.683, 9.103], [4.221, 8.771, 2.368], [4.068, 6.415, 9.746], [3.362, 0.135, 8.504], [10.96, 7.221, 0.082], [2.837, 10.835, 1.657], [0.251, 10.324, 11.153], [6.671, 8.057, 4.485], [2.482, 8.829, 7.426], [5.365, 1.481, 7.308], [8.978, 11.028, 1.729], [8.642, 3.581, 1.922], [1.339, 10.702, 4.067], [6.333, 5.815, 5.745]], "Si": [[5.936, 0.752, 3.737], [7.789, 5.986, 6.465], [9.417, 9.662, 2.404], [3.724, 2.746, 3.966], [8.154, 1.41, 9.876], [5.528, 7.175, 5.327], [2.965, 4.197, 6.484], [1.521, 0.684, 4.978], [10.548, 2.511, 4.489], [10.513, 5.658, 11.29], [4.462, 4.271, 1.374]], "Ti": [[2.124, 1.492, 8.118], [3.509, 7.039, 2.748], [9.14, 3.13, 7.299], [0.605, 8.373, 7.521], [3.83, 4.491, 9.471], [3.244, 10.034, 3.28], [8.302, 7.579, 3.933]]}}, "run_times": ["melt and quench on the learned potential PET-MAD-S 1.6 (with VASP's single points, to correct its pressure), 6 runs (100 to 103 atoms): 3,591 to 7,209 s each on 4 vCPUs (Intel Xeon).", "r²SCAN+rVV10 relaxation in VASP, 6 runs (100 to 103 atoms): 464 to 3,316 s each on 16 vCPUs (AMD EPYC, Intel Xeon).", "r²SCAN response to a field in VASP, 4 runs (100 to 103 atoms): 3,484 to 3,922 s each on 16 vCPUs (AMD EPYC, Intel Xeon).", "r²SCAN response to a field in VASP (again, by damped steps, as the Born charges had missed their sum rule), 2 runs (103 atoms): 3,639 to 8,833 s each on 16 vCPUs (AMD EPYC).", "r²SCAN+rVV10 force constants in VASP, 4 runs (100 to 103 atoms): 642 to 1,808 s each on 16 vCPUs (AMD EPYC).", "r²SCAN+rVV10 elastic constants in VASP, 6 runs (100 to 103 atoms): 952 to 2,631 s each on 16 vCPUs (AMD EPYC, Intel Xeon).", "HSE06 levels in VASP, 4 runs (100 to 103 atoms): 295 to 541 s each on 16 vCPUs (AMD EPYC).", "r²SCAN optical spectrum in VASP, 4 runs (100 to 103 atoms): 727 to 1,623 s each on 16 vCPUs (AMD EPYC, Intel Xeon)."]}